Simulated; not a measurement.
{"what": "The least recoil energy that knocks TiH off a surface, as in sputtering and in the ion step of plasma atomic layer etching", "surface": "bare TiN(100), then modified (added H: 2 in the cell, or 2.8 per nm²)", "kick": "It's given to the group TiH, led by its Ti, along the outward normal.", "series": "Other records change the material, its ending, the modifier, its coverage, the kicked atoms or the angle.", "method": "Born–Oppenheimer molecular dynamics in plane-wave PAW DFT, with r²SCAN in VASP, a cutoff of 400 eV and no dipole correction. It has a shifted 2×2 mesh, Gaussian smearing of 0.2 eV, whose free energy it follows, and the PAW files H, N and Ti_pv.", "search": "The kicked atoms are given one common velocity, and the rest start still, at 0 K. Velocity Verlet moves them on VASP's forces, with no thermostat and a time step that keeps each move under about 0.1 Å. As bonds stretch, the electrons are solved again from spin-polarised starts, and a lower state is taken. A trial near the threshold then goes back to about where that state became the lower. The energy that it still gains is added to the outward motion of the kicked atoms and their ligands. A trial ends once the leading atom has turned back, or has come clear, with whatever it carries, by 2.5 Å more than the covalent radii's sum and at least 4 Å, or by 0.8 Å less once it's over the whole slab and pulled by under 0.2 eV/Å. One that does neither in 1.6 ps or 700 steps, or that nears the slab's next image, counts as not leaving. One that is clear counts as leaving if it has energy to spare. That is its kinetic energy along the normal, less the binding that remains and the numerical drift of the total energy, of which a hot molecule, or one with atoms that weren't kicked, is charged only its rise's share. The binding comes from the slab and the fragment calculated apart, each neutral and as it stands. Kicks are tried until one that takes it off and one that doesn't lie within 6%. That assumes that a stronger kick never does less, which can fail where the atom runs into others or can take them with it. Where that seemed likely, a weaker kick was tried too.", "limits": "This is one site and one direction, and counts only the first flight. What leaves is taken to be neutral, and the electrons stay in their lowest state that was found. Their total spin is free to change, which a real flight may be too quick for, and would then cost more. There are no vibrations, which would spread the threshold, and no spin–orbit coupling, which would lower it for a heavy open-shell atom. It isn't the ion energy at which sputtering begins, since an ion passes on only part of its energy, and that has to be turned outwards.", "check_against_measurements": "Three thresholds in r²SCAN were checked against electron-beam damage. A threshold's largest part is the energy to free an atom, which was checked by 24 elements' cohesive energies, without zero-point or spin–orbit terms. In r²SCAN those are a mean of 0.36 eV (6%) off, and the differences between elements 0.51 eV (25%), of which 94% have the right sign. The three thresholds meet the marks that were set beforehand, and those differences miss theirs, of 20%. Neither check has a surface of this sort, so it's unchecked.", "slab": "Ti₃₂H₂N₃₂, over 71 Å². The slab was cut from the bulk crystal, with 4 atomic layers. The lowest 2 are held at the bulk's places. The modified layer is the lowest, in r²SCAN+rVV10 in our DFT code, of those that learned potentials proposed after 7,257 trial structures. A plasma leaves a layer that is less ordered, and often thicker. Its lattice is r²SCAN+rVV10's, from our DFT code. Its free atoms were relaxed in r²SCAN in VASP, to a largest force of 0.02 eV/Å.", "threshold_in_r²SCAN": {"eV": 8.64, "between_eV": [8.41, 8.873], "found": "as the middle of those two kicks, to within 2.7%", "the_Ti_leaves_just_above_it_as": "TiH", "ratio_to_the_frozen_removal_energy": 1.02}, "the_kicked_atoms": {"about": "In r²SCAN, before the kick. Bonds are judged by distance, up to 1.25 times the covalent radii's sum, but none is counted between a compound's cations, and only one for an H on a non-metal. Bader's charges scatter by about 0.1 e between like atoms.", "kicked_mass_Da": 48.9, "depth_of_the_Ti_under_the_highest_atom_Å": 1.74, "bonds_to_the_rest_Å": {"Ti–N": [2.13, 2.13, 2.13, 2.13, 2.29]}, "bonds_within_the_group_Å": {"Ti–H": [1.74]}, "Bader_charges_e": {"the_kicked_Ti": 1.84, "the_whole_group": 1.34, "mean_of_the_atoms_that_hold_it": {"N": -1.71}}}, "frozen_removal_energy": {"about": "The energy to take the kicked atoms far away with every atom frozen, theirs and the slab's, as single points on the r²SCAN structure. The slab and the free atoms are each neutral, and each the lowest that a few starting spins led to. The other methods start from r²SCAN's electronic states, and only rVV10 has long-range dispersion. Nothing relaxes, so it's more than a desorption energy.", "eV": {"r²SCAN": 8.51, "r²SCAN+rVV10": 8.83, "PBEsol": 9.66, "RPBE": 7.8}, "the_methods": "agree that it costs energy", "spread_eV": 1.86, "spread_%_of_r²SCAN's": 21.8, "moments_in_r²SCAN_μB": {"free TiH": 3, "the slab that is left": 0.0}}, "trials_in_r²SCAN": [{"kick_eV": 8.41, "outcome": "the Ti turned back", "after_fs": 201, "steps_calculated": 134, "highest_rise_of_the_group's_centre_Å": 3.09, "gained_by_changes_of_spin_state_eV": 0.03, "drift_of_the_total_energy_%_of_the_kick": -2.3}, {"kick_eV": 8.873, "outcome": "TiH leaves", "after_fs": 165, "steps_calculated": 154, "highest_rise_of_the_group's_centre_Å": 3.97, "kinetic_energy_along_the_normal_eV": 0.28, "binding_that_remains_eV": 0.22, "spare_eV": 0.06, "gained_by_changes_of_spin_state_eV": 0.05, "drift_of_the_total_energy_%_of_the_kick": 0.0}, {"kick_eV": 9.361, "outcome": "TiH leaves", "after_fs": 126, "steps_calculated": 96, "highest_rise_of_the_group's_centre_Å": 3.91, "kinetic_energy_along_the_normal_eV": 0.88, "binding_that_remains_eV": 0.23, "spare_eV": 0.65, "gained_by_changes_of_spin_state_eV": 0.3, "drift_of_the_total_energy_%_of_the_kick": 0.0}, {"kick_eV": 12.21, "outcome": "TiH leaves", "after_fs": 83, "steps_calculated": 59, "highest_rise_of_the_group's_centre_Å": 3.97, "kinetic_energy_along_the_normal_eV": 3.57, "binding_that_remains_eV": 0.24, "spare_eV": 3.33, "gained_by_changes_of_spin_state_eV": 0.01, "drift_of_the_total_energy_%_of_the_kick": 0.0}], "the_slowest_flight_that_left": {"about": "In r²SCAN, after the kick of 8.873 eV. The rise, the kinetic energy and the pull are along the normal, for the centre of mass of the kicked atoms with any ligands that hung on them, less any that have broken away. Their moment is that within the PAW spheres, which hold only part of it.", "columns": ["fs", "rise_Å", "kinetic_energy_eV", "the_cell's_potential_energy_eV", "pull_back_eV_per_Å", "moment_μB"], "rows": [[8.8, 0.51, 8.04, 0.8, 2.9, 0.0], [19.3, 1.06, 5.93, 2.75, 4.4, 0.72], [29.8, 1.52, 3.82, 4.78, 4.63, 1.24], [44.8, 2.02, 2.07, 6.05, 2.86, 1.59], [64.3, 2.5, 1.19, 7.22, 1.17, 1.95], [91.3, 3.02, 0.71, 7.84, 0.81, 2.01], [125.8, 3.52, 0.42, 7.91, 0.36, 2.05]], "hardest_pull_eV_per_Å": 4.71, "at_a_rise_of_Å": 1.27, "as_TiH_comes_clear": {"angle_from_the_normal_deg": 9, "kinetic_energy_of_its_sideways_motion_eV": 0.01, "kinetic_energy_of_its_rotation_and_vibration_eV": 0.01, "kinetic_energy_of_the_slab_eV": 0.7, "largest_move_of_an_atom_of_the_slab_Å": 0.19}}, "tests_of_the_method": {"The frozen removal energy in r²SCAN on a shifted 4×4 mesh": {"eV": 8.47, "difference_eV": -0.03, "difference_%": -0.4}}, "structure": {"about": "In Å, with atoms counted from 0.", "cell": [[8.449, 0.0, 0.0], [0.0, 8.449, 0.0], [0.0, 0.0, 22.2]], "symbols": ["Ti", "Ti", "Ti", "Ti", "Ti", "Ti", "Ti", "Ti", "N", "N", "N", "N", "N", "N", "N", "N", "Ti", "Ti", "Ti", "Ti", "Ti", "Ti", "Ti", "Ti", "N", "N", "N", "N", "N", "N", "N", "N", "Ti", "Ti", "Ti", "Ti", "N", "N", "N", "N", "Ti", "Ti", "Ti", "Ti", "N", "N", "N", "N", "H", "Ti", "Ti", "Ti", "Ti", "N", "N", "N", "N", "Ti", "Ti", "Ti", "Ti", "N", "N", "N", "N", "H"], "positions": [[2.112, 4.224, 2.0], [4.224, 6.336, 2.0], [2.112, 0.0, 2.0], [4.224, 2.112, 2.0], [6.336, 4.224, 2.0], [0.0, 6.336, 2.0], [6.336, 0.0, 2.0], [0.0, 2.112, 2.0], [4.224, 4.224, 2.0], [6.336, 6.336, 2.0], [4.224, 0.0, 2.0], [6.336, 2.112, 2.0], [0.0, 4.224, 2.0], [2.112, 6.336, 2.0], [0.0, 0.0, 2.0], [2.112, 2.112, 2.0], [4.224, 4.224, 4.112], [6.336, 6.336, 4.112], [4.224, 0.0, 4.112], [6.336, 2.112, 4.112], [0.0, 4.224, 4.112], [2.112, 6.336, 4.112], [0.0, 0.0, 4.112], [2.112, 2.112, 4.112], [6.336, 4.224, 4.112], [0.0, 6.336, 4.112], [6.336, 0.0, 4.112], [0.0, 2.112, 4.112], [2.112, 4.224, 4.112], [4.224, 6.336, 4.112], [2.112, 0.0, 4.112], [4.224, 2.112, 4.112], [6.368, 4.224, 6.3], [0.0, 6.305, 6.3], [6.306, 0.0, 6.3], [0.0, 2.143, 6.3], [0.0, 4.224, 6.261], [2.112, 6.336, 6.272], [0.0, 0.0, 6.279], [2.112, 2.112, 6.272], [0.0, 4.224, 8.546], [2.112, 6.336, 8.327], [0.0, 0.0, 8.295], [2.112, 2.112, 8.327], [2.125, 4.224, 8.435], [4.224, 6.324, 8.435], [2.099, 0.0, 8.435], [4.224, 2.125, 8.435], [0.002, 4.224, 10.291], [10.592, 0.0, 6.3], [4.224, 2.081, 6.3], [10.53, -4.224, 6.3], [4.224, -2.081, 6.3], [4.224, 0.0, 6.261], [6.337, 2.112, 6.272], [4.224, -4.224, 6.279], [6.337, -2.112, 6.272], [4.224, 0.0, 8.546], [6.336, 2.112, 8.327], [4.224, -4.224, 8.295], [6.337, -2.112, 8.327], [6.349, 0.0, 8.435], [8.449, 2.099, 8.435], [6.324, -4.224, 8.435], [8.449, -2.1, 8.435], [4.226, 0.0, 10.291]], "held_atoms": [0, 1, 2, 3, 4, 5, 6, 7, 8, 9, 10, 11, 12, 13, 14, 15, 16, 17, 18, 19, 20, 21, 22, 23, 24, 25, 26, 27, 28, 29, 30, 31], "kicked_atoms": [40, 48], "direction_of_the_kick": [0, 0, 1], "moves_of_over_0.2_Å_by_the_end_of_the_trial_at_8.873_eV": {"Ti 40": [-0.12, -0.04, 3.97], "H 48": [0.19, 0.1, 3.96]}}, "run_times": ["r²SCAN relaxation in VASP (66 atoms): 921 s on 32 vCPUs (AMD EPYC).", "single point in VASP (r²SCAN), 7 runs (64 to 66 atoms): 199 to 1,233 s each on 32 vCPUs (AMD EPYC).", "single points of a free atom or molecule in VASP, in several spin states (r²SCAN), 4 runs (2 atoms): 203 to 298 s each on 16 vCPUs (AMD EPYC, Intel Xeon).", "a leg of a r²SCAN trajectory in VASP, 15 runs (66 atoms): 1,925 to 13,350 s each on 32 vCPUs (AMD EPYC, Intel Xeon).", "single points in VASP (r²SCAN, r²SCAN+rVV10, PBEsol, RPBE), 2 runs (64 to 66 atoms): 248 to 294 s each on 32 vCPUs (Intel Xeon).", "single points of a free atom or molecule in VASP, in several spin states (r²SCAN, r²SCAN+rVV10, PBEsol, RPBE) (2 atoms): 504 s on 16 vCPUs (AMD EPYC).", "r²SCAN single point in VASP, with Bader's charges by critic2 (66 atoms): 147 s on 32 vCPUs (AMD EPYC)."]}